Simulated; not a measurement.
{"material": "W in Ru", "family": "solutes and basal stacking faults in ruthenium and titanium", "design": {"metal": "Ru", "solute": "W"}, "subject": "A solute's effect on the basal stacking fault I₂ of an hcp metal", "method": "The DFT code: r²SCAN with PAW at 420 eV and Gaussian smearing of 0.2 eV, extrapolated to none. Periodic stacks of six basal layers of four atoms, with and without the intrinsic fault I₂, have their atoms relaxed in a fixed cell, on a mesh of 17×17×6 k-points in Ru and 15×15×6 in Ti. A solute's volume comes from the stress in a crystal of 96 atoms, which the learned potential PET-OMat (for Ru) or PET-MAD (for Ti) relaxes first. V, Cr, Mn, Fe and Co are given a starting spin. If that potential finds that a rattle lowers any stack with the solute, all four start from its rattled minima, on a coarser mesh.", "check_against_measurements": {"summary": "No measured slope was found for any hcp metal, so the checks are on others. Five solutes' slopes in Cu and Ag were off by 60% of their size, and the ratio between two pure fcc metals' faults by about 30%. A sixth slope, of Mg in Al (Kritzinger 1967), whose measured change is within its own error, was missed by 36 mJ/m² for each at.%. The one hcp metal with a measured fault, Co, came out with the wrong sign (−75 mJ/m², against 27, Korner 1983), and so isn't offered.", "properties": {"slope of the stacking-fault energy": {"bar": "unchecked", "least_change_taken_as_resolved": "20 mJ/m² per at.%"}}}, "limits": "All is at 0 K. The solute takes the place of a metal atom and lies at random, so it doesn't gather at the fault, and whether it would dissolve or precipitate isn't tested. Each solute has six images of itself two bond lengths away in its layer, with their spins parallel, and the slope is that between 0 and 4.2 at.%. A solute with spin starts from one state in each cell, and no lower one is sought.", "values": [{"property": "volume that one dissolved atom adds", "value": 2.283, "unit": "Å³"}, {"property": "stacking-fault energy of the pure metal", "value": 702.062, "unit": "mJ/m²"}, {"property": "slope of the stacking-fault energy", "value": -5.8, "unit": "mJ/m² per at.%"}], "report": "Ru is hcp here, with a = 2.704 Å, c = 4.262 Å and a bulk modulus of 339 GPa.\nIn the grain, W (in place of one Ru, 12 neighbours at 2.65–2.72 Å and the next at 3.78) changes the volume by +2.28 Å³, or +17% of one Ru atom's. The learned potential PET-OMat relaxed that cell, and r²SCAN's forces on it were too small to ask for a further step.\nAt 0 K, the intrinsic stacking fault of pure Ru costs 702.1 mJ/m². With W as a quarter of the first, second or third layer from the fault, it costs 628.9, 694.2 or 710.6. Their mean, 677.9, stands for a random solution of 4.2 at.%, at that solution's own volume, so each at.% changes the fault's energy by -5.80 mJ/m².", "cells": [{"cell": "clean grain", "k_mesh": [5, 5, 5], "energy_eV": -565507.420461315, "stress_GPa": [[-0.1759, 0.0, -0.0], [0.0, -0.1759, -0.0], [-0.0, -0.0, -0.1115]], "total_site_moment_bohr_magnetons": 0.0, "start_made_by": "the ideal lattice", "start_angstrom": {"symbols": ["Ru", "Ru", "Ru", "Ru", "Ru", "Ru", "Ru", "Ru", "Ru", "Ru", "Ru", "Ru", "Ru", "Ru", "Ru", "Ru", "Ru", "Ru", "Ru", "Ru", "Ru", "Ru", "Ru", "Ru", "Ru", "Ru", "Ru", "Ru", "Ru", "Ru", "Ru", "Ru", "Ru", "Ru", "Ru", "Ru", "Ru", "Ru", "Ru", "Ru", "Ru", "Ru", "Ru", "Ru", "Ru", "Ru", "Ru", "Ru", "Ru", "Ru", "Ru", "Ru", "Ru", "Ru", "Ru", "Ru", "Ru", "Ru", "Ru", "Ru", "Ru", "Ru", "Ru", "Ru", "Ru", "Ru", "Ru", "Ru", "Ru", "Ru", "Ru", "Ru", "Ru", "Ru", "Ru", "Ru", "Ru", "Ru", "Ru", "Ru", "Ru", "Ru", "Ru", "Ru", "Ru", "Ru", "Ru", "Ru", "Ru", "Ru", "Ru", "Ru", "Ru", "Ru", "Ru", "Ru"], "cell": [[10.8148, 0.0, 0.0], [-5.4074, 9.365892, 0.0], [0.0, 0.0, 12.7848]], "positions": [[0.0, 0.0, 0.0], [0.0, 1.560982, 2.1308], [0.0, 0.0, 4.2616], [0.0, 1.560982, 6.3924], [0.0, 0.0, 8.5232], [0.0, 1.560982, 10.654], [-1.35185, 2.341473, 0.0], [-1.35185, 3.902455, 2.1308], [-1.35185, 2.341473, 4.2616], [-1.35185, 3.902455, 6.3924], [-1.35185, 2.341473, 8.5232], [-1.35185, 3.902455, 10.654], [-2.7037, 4.682946, 0.0], [-2.7037, 6.243928, 2.1308], [-2.7037, 4.682946, 4.2616], [-2.7037, 6.243928, 6.3924], [-2.7037, 4.682946, 8.5232], [-2.7037, 6.243928, 10.654], [-4.05555, 7.024419, 0.0], [-4.05555, 8.585401, 2.1308], [-4.05555, 7.024419, 4.2616], [-4.05555, 8.585401, 6.3924], [-4.05555, 7.024419, 8.5232], [-4.05555, 8.585401, 10.654], [2.7037, 0.0, 0.0], [2.7037, 1.560982, 2.1308], [2.7037, 0.0, 4.2616], [2.7037, 1.560982, 6.3924], [2.7037, 0.0, 8.5232], [2.7037, 1.560982, 10.654], [1.35185, 2.341473, 0.0], [1.35185, 3.902455, 2.1308], [1.35185, 2.341473, 4.2616], [1.35185, 3.902455, 6.3924], [1.35185, 2.341473, 8.5232], [1.35185, 3.902455, 10.654], [0.0, 4.682946, 0.0], [0.0, 6.243928, 2.1308], [0.0, 4.682946, 4.2616], [0.0, 6.243928, 6.3924], [0.0, 4.682946, 8.5232], [0.0, 6.243928, 10.654], [-1.35185, 7.024419, 0.0], [-1.35185, 8.585401, 2.1308], [-1.35185, 7.024419, 4.2616], [-1.35185, 8.585401, 6.3924], [-1.35185, 7.024419, 8.5232], [-1.35185, 8.585401, 10.654], [5.4074, 0.0, 0.0], [5.4074, 1.560982, 2.1308], [5.4074, 0.0, 4.2616], [5.4074, 1.560982, 6.3924], [5.4074, 0.0, 8.5232], [5.4074, 1.560982, 10.654], [4.05555, 2.341473, 0.0], [4.05555, 3.902455, 2.1308], [4.05555, 2.341473, 4.2616], [4.05555, 3.902455, 6.3924], [4.05555, 2.341473, 8.5232], [4.05555, 3.902455, 10.654], [2.7037, 4.682946, 0.0], [2.7037, 6.243928, 2.1308], [2.7037, 4.682946, 4.2616], [2.7037, 6.243928, 6.3924], [2.7037, 4.682946, 8.5232], [2.7037, 6.243928, 10.654], [1.35185, 7.024419, 0.0], [1.35185, 8.585401, 2.1308], [1.35185, 7.024419, 4.2616], [1.35185, 8.585401, 6.3924], [1.35185, 7.024419, 8.5232], [1.35185, 8.585401, 10.654], [8.1111, 0.0, 0.0], [8.1111, 1.560982, 2.1308], [8.1111, 0.0, 4.2616], [8.1111, 1.560982, 6.3924], [8.1111, 0.0, 8.5232], [8.1111, 1.560982, 10.654], [6.75925, 2.341473, 0.0], [6.75925, 3.902455, 2.1308], [6.75925, 2.341473, 4.2616], [6.75925, 3.902455, 6.3924], [6.75925, 2.341473, 8.5232], [6.75925, 3.902455, 10.654], [5.4074, 4.682946, 0.0], [5.4074, 6.243928, 2.1308], [5.4074, 4.682946, 4.2616], [5.4074, 6.243928, 6.3924], [5.4074, 4.682946, 8.5232], [5.4074, 6.243928, 10.654], [4.05555, 7.024419, 0.0], [4.05555, 8.585401, 2.1308], [4.05555, 7.024419, 4.2616], [4.05555, 8.585401, 6.3924], [4.05555, 7.024419, 8.5232], [4.05555, 8.585401, 10.654]]}, "relaxed_by_dft_angstrom": {"symbols": ["Ru", "Ru", "Ru", "Ru", "Ru", "Ru", "Ru", "Ru", "Ru", "Ru", "Ru", "Ru", "Ru", "Ru", "Ru", "Ru", "Ru", "Ru", "Ru", "Ru", "Ru", "Ru", "Ru", "Ru", "Ru", "Ru", "Ru", "Ru", "Ru", "Ru", "Ru", "Ru", "Ru", "Ru", "Ru", "Ru", "Ru", "Ru", "Ru", "Ru", "Ru", "Ru", "Ru", "Ru", "Ru", "Ru", "Ru", "Ru", "Ru", "Ru", "Ru", "Ru", "Ru", "Ru", "Ru", "Ru", "Ru", "Ru", "Ru", "Ru", "Ru", "Ru", "Ru", "Ru", "Ru", "Ru", "Ru", "Ru", "Ru", "Ru", "Ru", "Ru", "Ru", "Ru", "Ru", "Ru", "Ru", "Ru", "Ru", "Ru", "Ru", "Ru", "Ru", "Ru", "Ru", "Ru", "Ru", "Ru", "Ru", "Ru", "Ru", "Ru", "Ru", "Ru", "Ru", "Ru"], "cell": [[10.8148, 0.0, 0.0], [-5.4074, 9.365892, 0.0], [0.0, 0.0, 12.7848]], "positions": [[-0.0, -0.0, -0.0], [0.0, 1.560982, 2.1308], [-0.0, -0.0, 4.2616], [0.0, 1.560982, 6.3924], [-0.0, -0.0, 8.5232], [0.0, 1.560982, 10.654], [-1.35185, 2.341473, -0.0], [-1.35185, 3.902455, 2.1308], [-1.35185, 2.341473, 4.2616], [-1.35185, 3.902455, 6.3924], [-1.35185, 2.341473, 8.5232], [-1.35185, 3.902455, 10.654], [-2.7037, 4.682946, -0.0], [-2.7037, 6.243928, 2.1308], [-2.7037, 4.682946, 4.2616], [-2.7037, 6.243928, 6.3924], [-2.7037, 4.682946, 8.5232], [-2.7037, 6.243928, 10.654], [-4.05555, 7.024419, -0.0], [-4.05555, 8.585401, 2.1308], [-4.05555, 7.024419, 4.2616], [-4.05555, 8.585401, 6.3924], [-4.05555, 7.024419, 8.5232], [-4.05555, 8.585401, 10.654], [2.7037, -0.0, -0.0], [2.7037, 1.560982, 2.1308], [2.7037, -0.0, 4.2616], [2.7037, 1.560982, 6.3924], [2.7037, -0.0, 8.5232], [2.7037, 1.560982, 10.654], [1.35185, 2.341473, -0.0], [1.35185, 3.902455, 2.1308], [1.35185, 2.341473, 4.2616], [1.35185, 3.902455, 6.3924], [1.35185, 2.341473, 8.5232], [1.35185, 3.902455, 10.654], [-0.0, 4.682946, -0.0], [0.0, 6.243928, 2.1308], [-0.0, 4.682946, 4.2616], [0.0, 6.243928, 6.3924], [-0.0, 4.682946, 8.5232], [0.0, 6.243928, 10.654], [-1.35185, 7.024419, -0.0], [-1.35185, 8.585401, 2.1308], [-1.35185, 7.024419, 4.2616], [-1.35185, 8.585401, 6.3924], [-1.35185, 7.024419, 8.5232], [-1.35185, 8.585401, 10.654], [5.4074, -0.0, -0.0], [5.4074, 1.560982, 2.1308], [5.4074, -0.0, 4.2616], [5.4074, 1.560982, 6.3924], [5.4074, -0.0, 8.5232], [5.4074, 1.560982, 10.654], [4.05555, 2.341473, -0.0], [4.05555, 3.902455, 2.1308], [4.05555, 2.341473, 4.2616], [4.05555, 3.902455, 6.3924], [4.05555, 2.341473, 8.5232], [4.05555, 3.902455, 10.654], [2.7037, 4.682946, -0.0], [2.7037, 6.243928, 2.1308], [2.7037, 4.682946, 4.2616], [2.7037, 6.243928, 6.3924], [2.7037, 4.682946, 8.5232], [2.7037, 6.243928, 10.654], [1.35185, 7.024419, -0.0], [1.35185, 8.585401, 2.1308], [1.35185, 7.024419, 4.2616], [1.35185, 8.585401, 6.3924], [1.35185, 7.024419, 8.5232], [1.35185, 8.585401, 10.654], [8.1111, -0.0, -0.0], [8.1111, 1.560982, 2.1308], [8.1111, -0.0, 4.2616], [8.1111, 1.560982, 6.3924], [8.1111, -0.0, 8.5232], [8.1111, 1.560982, 10.654], [6.75925, 2.341473, -0.0], [6.75925, 3.902455, 2.1308], [6.75925, 2.341473, 4.2616], [6.75925, 3.902455, 6.3924], [6.75925, 2.341473, 8.5232], [6.75925, 3.902455, 10.654], [5.4074, 4.682946, -0.0], [5.4074, 6.243928, 2.1308], [5.4074, 4.682946, 4.2616], [5.4074, 6.243928, 6.3924], [5.4074, 4.682946, 8.5232], [5.4074, 6.243928, 10.654], [4.05555, 7.024419, -0.0], [4.05555, 8.585401, 2.1308], [4.05555, 7.024419, 4.2616], [4.05555, 8.585401, 6.3924], [4.05555, 7.024419, 8.5232], [4.05555, 8.585401, 10.654]]}}, {"cell": "grain with one W", "site": "in place of one Ru, 12 neighbours at 2.65–2.72 Å and the next at 3.78", "energy_from_the_grain_eV": 0.0, "k_mesh": [5, 5, 5], "energy_eV": -570014.2705244459, "stress_GPa": [[-0.7342, 0.0, -0.0], [0.0, -0.7342, -0.0], [-0.0, -0.0, -0.7874]], "total_site_moment_bohr_magnetons": 0.0, "start_made_by": "relaxation in the learned potential PET-OMat", "start_angstrom": {"symbols": ["W", "Ru", "Ru", "Ru", "Ru", "Ru", "Ru", "Ru", "Ru", "Ru", "Ru", "Ru", "Ru", "Ru", "Ru", "Ru", "Ru", "Ru", "Ru", "Ru", "Ru", "Ru", "Ru", "Ru", "Ru", "Ru", "Ru", "Ru", "Ru", "Ru", "Ru", "Ru", "Ru", "Ru", "Ru", "Ru", "Ru", "Ru", "Ru", "Ru", "Ru", "Ru", "Ru", "Ru", "Ru", "Ru", "Ru", "Ru", "Ru", "Ru", "Ru", "Ru", "Ru", "Ru", "Ru", "Ru", "Ru", "Ru", "Ru", "Ru", "Ru", "Ru", "Ru", "Ru", "Ru", "Ru", "Ru", "Ru", "Ru", "Ru", "Ru", "Ru", "Ru", "Ru", "Ru", "Ru", "Ru", "Ru", "Ru", "Ru", "Ru", "Ru", "Ru", "Ru", "Ru", "Ru", "Ru", "Ru", "Ru", "Ru", "Ru", "Ru", "Ru", "Ru", "Ru", "Ru"], "cell": [[10.8148, 0.0, 0.0], [-5.4074, 9.365892, 0.0], [0.0, 0.0, 12.7848]], "positions": [[0.000944, 0.003896, 0.004883], [0.000944, 1.575148, 2.144358], [0.000944, 0.003896, 4.257629], [0.000944, 1.561496, 6.397283], [0.000944, 0.003896, 8.536937], [0.000944, 1.575148, 10.650208], [-1.365666, 2.353342, 0.004883], [-1.350973, 3.906196, 2.139246], [-1.355326, 2.346245, 4.274757], [-1.351352, 3.908637, 6.397283], [-1.355326, 2.346245, 8.519809], [-1.350973, 3.906196, 10.65532], [-2.700711, 4.688023, 0.004883], [-2.702924, 6.247844, 2.139246], [-2.703022, 4.686689, 4.266126], [-2.700999, 6.246296, 6.397283], [-2.703022, 4.686689, 8.52844], [-2.702924, 6.247844, 10.65532], [-4.055082, 7.011547, 0.004883], [-4.045712, 8.584163, 2.144358], [-4.056058, 7.02405, 4.274757], [-4.057535, 8.590989, 6.397283], [-4.056058, 7.02405, 8.519809], [-4.045712, 8.584163, 10.650208], [2.718928, 0.012693, 0.004883], [2.704303, 1.564682, 2.1385], [2.707612, 0.007287, 4.274757], [2.705329, 1.565274, 6.397283], [2.707612, 0.007287, 8.519809], [2.704303, 1.564682, 10.656066], [1.367554, 2.353342, 0.004883], [1.352861, 3.906196, 2.139246], [1.357214, 2.346245, 4.274757], [1.35324, 3.908637, 6.397283], [1.357214, 2.346245, 8.519809], [1.352861, 3.906196, 10.65532], [0.000944, 4.683785, 0.004883], [0.000944, 6.247824, 2.134351], [0.000944, 4.687417, 4.267659], [0.000944, 6.247824, 6.397283], [0.000944, 4.687417, 8.526907], [0.000944, 6.247824, 10.660216], [-1.353554, 7.029844, 0.004883], [-1.351007, 8.589433, 2.139246], [-1.350409, 7.028028, 4.267659], [-1.348704, 8.588541, 6.397283], [-1.350409, 7.028028, 8.526907], [-1.351007, 8.589433, 10.65532], [5.408344, 0.001536, 0.004883], [5.408344, 1.564654, 2.134878], [5.408344, 0.004204, 4.266126], [5.408344, 1.565369, 6.397283], [5.408344, 0.004204, 8.52844], [5.408344, 1.564654, 10.659688], [4.054754, 2.344365, 0.004883], [4.0563, 3.906463, 2.134878], [4.056806, 2.34555, 4.266003], [4.056919, 3.906106, 6.397283], [4.056806, 2.34555, 8.528563], [4.0563, 3.906463, 10.659688], [2.702599, 4.688023, 0.004883], [2.704812, 6.247844, 2.139246], [2.70491, 4.686689, 4.266126], [2.702887, 6.246296, 6.397283], [2.70491, 4.686689, 8.52844], [2.704812, 6.247844, 10.65532], [1.355442, 7.029844, 0.004883], [1.352895, 8.589433, 2.139246], [1.352297, 7.028028, 4.267659], [1.350592, 8.588541, 6.397283], [1.352297, 7.028028, 8.526907], [1.352895, 8.589433, 10.65532], [8.09776, 0.012693, 0.004883], [8.112384, 1.564682, 2.1385], [8.109076, 0.007287, 4.274757], [8.111359, 1.565274, 6.397283], [8.109076, 0.007287, 8.519809], [8.112384, 1.564682, 10.656066], [6.761934, 2.344365, 0.004883], [6.760388, 3.906463, 2.134878], [6.759882, 2.34555, 4.266003], [6.759769, 3.906106, 6.397283], [6.759882, 2.34555, 8.528563], [6.760388, 3.906463, 10.659688], [5.408344, 4.688852, 0.004883], [5.408344, 6.248218, 2.1385], [5.408344, 4.686482, 4.266003], [5.408344, 6.247033, 6.397283], [5.408344, 4.686482, 8.528563], [5.408344, 6.248218, 10.656066], [4.05697, 7.011547, 0.004883], [4.0476, 8.584163, 2.144358], [4.057946, 7.02405, 4.274757], [4.059423, 8.590989, 6.397283], [4.057946, 7.02405, 8.519809], [4.0476, 8.584163, 10.650208]]}, "relaxed_by_dft_angstrom": {"symbols": ["W", "Ru", "Ru", "Ru", "Ru", "Ru", "Ru", "Ru", "Ru", "Ru", "Ru", "Ru", "Ru", "Ru", "Ru", "Ru", "Ru", "Ru", "Ru", "Ru", "Ru", "Ru", "Ru", "Ru", "Ru", "Ru", "Ru", "Ru", "Ru", "Ru", "Ru", "Ru", "Ru", "Ru", "Ru", "Ru", "Ru", "Ru", "Ru", "Ru", "Ru", "Ru", "Ru", "Ru", "Ru", "Ru", "Ru", "Ru", "Ru", "Ru", "Ru", "Ru", "Ru", "Ru", "Ru", "Ru", "Ru", "Ru", "Ru", "Ru", "Ru", "Ru", "Ru", "Ru", "Ru", "Ru", "Ru", "Ru", "Ru", "Ru", "Ru", "Ru", "Ru", "Ru", "Ru", "Ru", "Ru", "Ru", "Ru", "Ru", "Ru", "Ru", "Ru", "Ru", "Ru", "Ru", "Ru", "Ru", "Ru", "Ru", "Ru", "Ru", "Ru", "Ru", "Ru", "Ru"], "cell": [[10.8148, 0.0, 0.0], [-5.4074, 9.365892, 0.0], [0.0, 0.0, 12.7848]], "positions": [[0.000944, 0.003896, 0.004883], [0.000944, 1.575148, 2.144358], [0.000944, 0.003896, 4.257629], [0.000944, 1.561496, 6.397283], [0.000944, 0.003896, 8.536937], [0.000944, 1.575148, 10.650208], [-1.365666, 2.353342, 0.004883], [-1.350973, 3.906196, 2.139246], [-1.355326, 2.346245, 4.274757], [-1.351352, 3.908637, 6.397283], [-1.355326, 2.346245, 8.519809], [-1.350973, 3.906196, 10.65532], [-2.700711, 4.688023, 0.004883], [-2.702924, 6.247844, 2.139246], [-2.703022, 4.686689, 4.266126], [-2.701, 6.246296, 6.397283], [-2.703022, 4.686689, 8.52844], [-2.702924, 6.247844, 10.65532], [-4.055082, 7.011547, 0.004883], [-4.045712, 8.584163, 2.144358], [-4.056058, 7.02405, 4.274757], [-4.057535, 8.590989, 6.397283], [-4.056058, 7.02405, 8.519809], [-4.045712, 8.584163, 10.650208], [2.718928, 0.012693, 0.004883], [2.704303, 1.564682, 2.1385], [2.707612, 0.007287, 4.274757], [2.705329, 1.565274, 6.397283], [2.707612, 0.007287, 8.519809], [2.704303, 1.564682, 10.656066], [1.367554, 2.353342, 0.004883], [1.352861, 3.906196, 2.139246], [1.357214, 2.346245, 4.274757], [1.35324, 3.908637, 6.397283], [1.357214, 2.346245, 8.519809], [1.352861, 3.906196, 10.65532], [0.000944, 4.683785, 0.004883], [0.000944, 6.247824, 2.134351], [0.000944, 4.687417, 4.267659], [0.000944, 6.247824, 6.397283], [0.000944, 4.687417, 8.526907], [0.000944, 6.247824, 10.660216], [-1.353554, 7.029844, 0.004883], [-1.351007, 8.589433, 2.139246], [-1.350409, 7.028028, 4.267659], [-1.348704, 8.588541, 6.397283], [-1.350409, 7.028028, 8.526907], [-1.351007, 8.589433, 10.65532], [5.408344, 0.001535, 0.004883], [5.408344, 1.564654, 2.134878], [5.408344, 0.004204, 4.266126], [5.408344, 1.565369, 6.397283], [5.408344, 0.004204, 8.52844], [5.408344, 1.564654, 10.659688], [4.054754, 2.344365, 0.004883], [4.0563, 3.906463, 2.134878], [4.056806, 2.34555, 4.266003], [4.056919, 3.906106, 6.397283], [4.056806, 2.34555, 8.528563], [4.0563, 3.906463, 10.659688], [2.702599, 4.688023, 0.004883], [2.704812, 6.247844, 2.139246], [2.70491, 4.686689, 4.266126], [2.702887, 6.246296, 6.397283], [2.70491, 4.686689, 8.52844], [2.704812, 6.247844, 10.65532], [1.355442, 7.029844, 0.004883], [1.352895, 8.589433, 2.139246], [1.352297, 7.028028, 4.267659], [1.350592, 8.588541, 6.397283], [1.352297, 7.028028, 8.526907], [1.352895, 8.589433, 10.65532], [8.09776, 0.012693, 0.004883], [8.112385, 1.564682, 2.1385], [8.109076, 0.007287, 4.274757], [8.111359, 1.565274, 6.397283], [8.109076, 0.007287, 8.519809], [8.112385, 1.564682, 10.656066], [6.761934, 2.344365, 0.004883], [6.760388, 3.906463, 2.134878], [6.759882, 2.34555, 4.266003], [6.759769, 3.906106, 6.397283], [6.759882, 2.34555, 8.528563], [6.760388, 3.906463, 10.659688], [5.408344, 4.688852, 0.004883], [5.408344, 6.248218, 2.1385], [5.408344, 4.686482, 4.266003], [5.408344, 6.247033, 6.397283], [5.408344, 4.686482, 8.528563], [5.408344, 6.248218, 10.656066], [4.05697, 7.011547, 0.004883], [4.0476, 8.584163, 2.144358], [4.057946, 7.02405, 4.274757], [4.059423, 8.590989, 6.397283], [4.057946, 7.02405, 8.519809], [4.0476, 8.584163, 10.650208]]}}, {"cell": "close-packed stack, pure, with no fault", "k_mesh": [17, 17, 6], "energy_eV": -141376.86864928063, "stress_GPa": [[-0.0061, -0.0, -0.0], [-0.0, -0.0061, 0.0], [-0.0, 0.0, -0.0593]], "total_site_moment_bohr_magnetons": 0.0, "start_made_by": "the ideal lattice", "start_angstrom": {"symbols": ["Ru", "Ru", "Ru", "Ru", "Ru", "Ru", "Ru", "Ru", "Ru", "Ru", "Ru", "Ru", "Ru", "Ru", "Ru", "Ru", "Ru", "Ru", "Ru", "Ru", "Ru", "Ru", "Ru", "Ru"], "cell": [[5.408, 0.0, 0.0], [2.704, 4.683465, 0.0], [0.0, 0.0, 12.786]], "positions": [[0.0, 0.0, 0.0], [6.76, 3.902888, 2.131], [1.352, 2.341733, 0.0], [5.408, 1.561155, 2.131], [2.704, 0.0, 0.0], [4.056, 3.902888, 2.131], [4.056, 2.341733, 0.0], [2.704, 1.561155, 2.131], [0.0, 0.0, 4.262], [6.76, 3.902888, 6.393], [1.352, 2.341733, 4.262], [5.408, 1.561155, 6.393], [2.704, 0.0, 4.262], [4.056, 3.902888, 6.393], [4.056, 2.341733, 4.262], [2.704, 1.561155, 6.393], [0.0, 0.0, 8.524], [6.76, 3.902888, 10.655], [1.352, 2.341733, 8.524], [5.408, 1.561155, 10.655], [2.704, 0.0, 8.524], [4.056, 3.902888, 10.655], [4.056, 2.341733, 8.524], [2.704, 1.561155, 10.655]]}, "relaxed_by_dft_angstrom": {"symbols": ["Ru", "Ru", "Ru", "Ru", "Ru", "Ru", "Ru", "Ru", "Ru", "Ru", "Ru", "Ru", "Ru", "Ru", "Ru", "Ru", "Ru", "Ru", "Ru", "Ru", "Ru", "Ru", "Ru", "Ru"], "cell": [[5.408, 0.0, 0.0], [2.704, 4.683465, 0.0], [0.0, 0.0, 12.786]], "positions": [[-0.0, 0.0, -0.0], [6.76, 3.902888, 2.131], [1.352, 2.341733, -0.0], [5.408, 1.561155, 2.131], [2.704, 0.0, -0.0], [4.056, 3.902888, 2.131], [4.056, 2.341733, -0.0], [2.704, 1.561155, 2.131], [-0.0, 0.0, 4.262], [6.76, 3.902888, 6.393], [1.352, 2.341733, 4.262], [5.408, 1.561155, 6.393], [2.704, 0.0, 4.262], [4.056, 3.902888, 6.393], [4.056, 2.341733, 4.262], [2.704, 1.561155, 6.393], [-0.0, 0.0, 8.524], [6.76, 3.902888, 10.655], [1.352, 2.341733, 8.524], [5.408, 1.561155, 10.655], [2.704, 0.0, 8.524], [4.056, 3.902888, 10.655], [4.056, 2.341733, 8.524], [2.704, 1.561155, 10.655]]}}, {"cell": "close-packed stack, pure, with a fault", "k_mesh": [17, 17, 6], "energy_eV": -141375.7587891387, "stress_GPa": [[0.8181, -0.0008, 0.0001], [-0.0008, 0.8171, -0.0001], [0.0001, -0.0001, -4.6224]], "total_site_moment_bohr_magnetons": 0.0, "start_made_by": "the ideal lattice", "start_angstrom": {"symbols": ["Ru", "Ru", "Ru", "Ru", "Ru", "Ru", "Ru", "Ru", "Ru", "Ru", "Ru", "Ru", "Ru", "Ru", "Ru", "Ru", "Ru", "Ru", "Ru", "Ru", "Ru", "Ru", "Ru", "Ru"], "cell": [[5.408, 0.0, 0.0], [2.704, 4.683465, 0.0], [-1.352, 0.780578, 12.786]], "positions": [[0.0, 0.0, 0.0], [6.76, 3.902888, 2.131], [1.352, 2.341733, 0.0], [5.408, 1.561155, 2.131], [2.704, 0.0, 0.0], [4.056, 3.902888, 2.131], [4.056, 2.341733, 0.0], [2.704, 1.561155, 2.131], [2.704, 4.683465, 4.262], [1.352, 3.902888, 6.393], [1.352, 2.341733, 4.262], [0.0, 1.561155, 6.393], [5.408, 4.683465, 4.262], [4.056, 3.902888, 6.393], [4.056, 2.341733, 4.262], [2.704, 1.561155, 6.393], [2.704, 4.683465, 8.524], [1.352, 3.902888, 10.655], [1.352, 2.341733, 8.524], [0.0, 1.561155, 10.655], [5.408, 4.683465, 8.524], [4.056, 3.902888, 10.655], [4.056, 2.341733, 8.524], [2.704, 1.561155, 10.655]]}, "relaxed_by_dft_angstrom": {"symbols": ["Ru", "Ru", "Ru", "Ru", "Ru", "Ru", "Ru", "Ru", "Ru", "Ru", "Ru", "Ru", "Ru", "Ru", "Ru", "Ru", "Ru", "Ru", "Ru", "Ru", "Ru", "Ru", "Ru", "Ru"], "cell": [[5.408, 0.0, 0.0], [2.704, 4.683465, 0.0], [-1.352, 0.780578, 12.786]], "positions": [[3.4e-05, -2e-05, 0.042559], [6.760016, 3.902878, 2.158645], [1.352034, 2.341713, 0.042559], [5.408016, 1.561146, 2.158645], [2.704034, -2e-05, 0.042559], [4.056016, 3.902878, 2.158645], [4.056034, 2.341713, 0.042559], [2.704016, 1.561146, 2.158645], [2.704011, 4.683459, 4.260442], [1.351989, 3.902894, 6.394558], [1.352011, 2.341726, 4.260442], [-1.1e-05, 1.561162, 6.394558], [5.408011, 4.683459, 4.260442], [4.055989, 3.902894, 6.394558], [4.056011, 2.341726, 4.260442], [2.703989, 1.561162, 6.394558], [2.703984, 4.683475, 8.496355], [1.351966, 3.902908, 10.612441], [1.351984, 2.341742, 8.496355], [-3.4e-05, 1.561175, 10.612441], [5.407984, 4.683475, 8.496355], [4.055966, 3.902908, 10.612441], [4.055984, 2.341742, 8.496355], [2.703966, 1.561175, 10.612441]]}}, {"cell": "close-packed stack, one W, with no fault", "k_mesh": [17, 17, 6], "energy_eV": -145883.77315037133, "stress_GPa": [[0.036, -0.0, 0.0], [-0.0, 0.036, 0.0], [0.0, 0.0, -0.369]], "total_site_moment_bohr_magnetons": 0.0, "start_made_by": "the ideal lattice", "start_angstrom": {"symbols": ["W", "Ru", "Ru", "Ru", "Ru", "Ru", "Ru", "Ru", "Ru", "Ru", "Ru", "Ru", "Ru", "Ru", "Ru", "Ru", "Ru", "Ru", "Ru", "Ru", "Ru", "Ru", "Ru", "Ru"], "cell": [[5.42, 0.0, 0.0], [2.71, 4.693858, 0.0], [0.0, 0.0, 12.816]], "positions": [[0.0, 0.0, 0.0], [6.775, 3.911548, 2.136], [1.355, 2.346929, 0.0], [5.42, 1.564619, 2.136], [2.71, 0.0, 0.0], [4.065, 3.911548, 2.136], [4.065, 2.346929, 0.0], [2.71, 1.564619, 2.136], [0.0, 0.0, 4.272], [6.775, 3.911548, 6.408], [1.355, 2.346929, 4.272], [5.42, 1.564619, 6.408], [2.71, 0.0, 4.272], [4.065, 3.911548, 6.408], [4.065, 2.346929, 4.272], [2.71, 1.564619, 6.408], [0.0, 0.0, 8.544], [6.775, 3.911548, 10.68], [1.355, 2.346929, 8.544], [5.42, 1.564619, 10.68], [2.71, 0.0, 8.544], [4.065, 3.911548, 10.68], [4.065, 2.346929, 8.544], [2.71, 1.564619, 10.68]]}, "relaxed_by_dft_angstrom": {"symbols": ["W", "Ru", "Ru", "Ru", "Ru", "Ru", "Ru", "Ru", "Ru", "Ru", "Ru", "Ru", "Ru", "Ru", "Ru", "Ru", "Ru", "Ru", "Ru", "Ru", "Ru", "Ru", "Ru", "Ru"], "cell": [[5.42, 0.0, 0.0], [2.71, 4.693858, 0.0], [0.0, 0.0, 12.816]], "positions": [[0.0, -0.0, -0.0], [6.766648, 3.906726, 2.152612], [1.369727, 2.338426, -0.0], [5.42, 1.574263, 2.152612], [2.71, 0.017005, -0.0], [4.073352, 3.906726, 2.152612], [4.050273, 2.338426, -0.0], [2.71, 1.564619, 2.137654], [0.0, -0.0, 4.271546], [6.777824, 3.913179, 6.408], [1.366682, 2.340184, 4.287755], [5.42, 1.561358, 6.408], [2.71, 0.013489, 4.287755], [4.062176, 3.913179, 6.408], [4.053318, 2.340184, 4.287755], [2.71, 1.564619, 6.408], [0.0, -0.0, 8.544454], [6.766648, 3.906726, 10.663388], [1.366682, 2.340184, 8.528245], [5.42, 1.574263, 10.663388], [2.71, 0.013489, 8.528245], [4.073352, 3.906726, 10.663388], [4.053318, 2.340184, 8.528245], [2.71, 1.564619, 10.678346]]}}, {"cell": "close-packed stack, one W in layer 1 from a fault", "k_mesh": [17, 17, 6], "energy_eV": -145882.77451213615, "stress_GPa": [[0.7534, -0.0148, -0.028], [-0.0148, 0.7363, 0.0162], [-0.028, 0.0162, -4.3278]], "total_site_moment_bohr_magnetons": 0.0, "start_made_by": "the ideal lattice", "start_angstrom": {"symbols": ["W", "Ru", "Ru", "Ru", "Ru", "Ru", "Ru", "Ru", "Ru", "Ru", "Ru", "Ru", "Ru", "Ru", "Ru", "Ru", "Ru", "Ru", "Ru", "Ru", "Ru", "Ru", "Ru", "Ru"], "cell": [[5.42, 0.0, 0.0], [2.71, 4.693858, 0.0], [-1.355, 0.78231, 12.816]], "positions": [[0.0, 0.0, 0.0], [6.775, 3.911548, 2.136], [1.355, 2.346929, 0.0], [5.42, 1.564619, 2.136], [2.71, 0.0, 0.0], [4.065, 3.911548, 2.136], [4.065, 2.346929, 0.0], [2.71, 1.564619, 2.136], [2.71, 4.693858, 4.272], [1.355, 3.911548, 6.408], [1.355, 2.346929, 4.272], [-0.0, 1.564619, 6.408], [5.42, 4.693858, 4.272], [4.065, 3.911548, 6.408], [4.065, 2.346929, 4.272], [2.71, 1.564619, 6.408], [2.71, 4.693858, 8.544], [1.355, 3.911548, 10.68], [1.355, 2.346929, 8.544], [-0.0, 1.564619, 10.68], [5.42, 4.693858, 8.544], [4.065, 3.911548, 10.68], [4.065, 2.346929, 8.544], [2.71, 1.564619, 10.68]]}, "relaxed_by_dft_angstrom": {"symbols": ["W", "Ru", "Ru", "Ru", "Ru", "Ru", "Ru", "Ru", "Ru", "Ru", "Ru", "Ru", "Ru", "Ru", "Ru", "Ru", "Ru", "Ru", "Ru", "Ru", "Ru", "Ru", "Ru", "Ru"], "cell": [[5.42, 0.0, 0.0], [2.71, 4.693858, 0.0], [-1.355, 0.78231, 12.816]], "positions": [[0.00078, -0.000451, 0.034428], [6.774027, 3.910263, 2.179493], [1.353615, 2.347729, 0.039839], [5.420627, 1.566104, 2.179493], [2.710152, -0.002047, 0.038882], [4.067032, 3.910375, 2.17826], [4.066849, 2.347821, 0.038882], [2.71004, 1.564596, 2.153344], [2.711091, 4.693228, 4.26942], [1.357806, 3.916883, 6.413484], [1.365669, 2.340769, 4.288108], [-0.003217, 1.559522, 6.413484], [5.419162, 4.705053, 4.286047], [4.062132, 3.913204, 6.417477], [4.054886, 2.342057, 4.286047], [2.713268, 1.562733, 6.408128], [2.711164, 4.693186, 8.505528], [1.354581, 3.88616, 10.624781], [1.35621, 2.34623, 8.496015], [0.021778, 1.577677, 10.624781], [5.418282, 4.694926, 8.511826], [4.064599, 3.91178, 10.638731], [4.063216, 2.347883, 8.511826], [2.686253, 1.578329, 10.621696]]}}, {"cell": "close-packed stack, one W in layer 2 from a fault", "k_mesh": [17, 17, 6], "energy_eV": -145882.67090714237, "stress_GPa": [[0.5458, -0.0185, -0.0002], [-0.0185, 0.5245, 0.0001], [-0.0002, 0.0001, -4.5007]], "total_site_moment_bohr_magnetons": 0.0, "start_made_by": "the ideal lattice", "start_angstrom": {"symbols": ["Ru", "W", "Ru", "Ru", "Ru", "Ru", "Ru", "Ru", "Ru", "Ru", "Ru", "Ru", "Ru", "Ru", "Ru", "Ru", "Ru", "Ru", "Ru", "Ru", "Ru", "Ru", "Ru", "Ru"], "cell": [[5.42, 0.0, 0.0], [2.71, 4.693858, 0.0], [-1.355, 0.78231, 12.816]], "positions": [[0.0, 0.0, 0.0], [6.775, 3.911548, 2.136], [1.355, 2.346929, 0.0], [5.42, 1.564619, 2.136], [2.71, 0.0, 0.0], [4.065, 3.911548, 2.136], [4.065, 2.346929, 0.0], [2.71, 1.564619, 2.136], [2.71, 4.693858, 4.272], [1.355, 3.911548, 6.408], [1.355, 2.346929, 4.272], [-0.0, 1.564619, 6.408], [5.42, 4.693858, 4.272], [4.065, 3.911548, 6.408], [4.065, 2.346929, 4.272], [2.71, 1.564619, 6.408], [2.71, 4.693858, 8.544], [1.355, 3.911548, 10.68], [1.355, 2.346929, 8.544], [-0.0, 1.564619, 10.68], [5.42, 4.693858, 8.544], [4.065, 3.911548, 10.68], [4.065, 2.346929, 8.544], [2.71, 1.564619, 10.68]]}, "relaxed_by_dft_angstrom": {"symbols": ["Ru", "W", "Ru", "Ru", "Ru", "Ru", "Ru", "Ru", "Ru", "Ru", "Ru", "Ru", "Ru", "Ru", "Ru", "Ru", "Ru", "Ru", "Ru", "Ru", "Ru", "Ru", "Ru", "Ru"], "cell": [[5.42, 0.0, 0.0], [2.71, 4.693858, 0.0], [-1.355, 0.78231, 12.816]], "positions": [[0.014694, 0.014888, 0.030654], [6.775022, 3.911536, 2.150356], [1.349453, 2.32676, 0.030654], [5.404979, 1.573291, 2.161864], [2.694201, 0.009121, 0.028672], [4.065115, 3.89331, 2.163098], [4.070494, 2.343757, 0.038097], [2.725852, 1.573639, 2.163098], [2.716502, 4.697419, 4.282838], [1.355293, 3.911379, 6.403695], [1.355167, 2.339518, 4.282838], [-0.010625, 1.570753, 6.430373], [5.412546, 4.698161, 4.283544], [4.064834, 3.898923, 6.428835], [4.065356, 2.346723, 4.275236], [2.720851, 1.571075, 6.428835], [2.708105, 4.692688, 8.517539], [1.348541, 3.915277, 10.61741], [1.355066, 2.349155, 8.517539], [0.000524, 1.564317, 10.624798], [5.421477, 4.693005, 8.518031], [4.072263, 3.916112, 10.632402], [4.06461, 2.347154, 8.517192], [2.709679, 1.556048, 10.632402]]}}, {"cell": "close-packed stack, one W in layer 3 from a fault", "k_mesh": [17, 17, 6], "energy_eV": -145882.64477049338, "stress_GPa": [[0.8862, -0.0011, -0.002], [-0.0011, 0.8848, 0.0011], [-0.002, 0.0011, -4.9833]], "total_site_moment_bohr_magnetons": 0.0, "start_made_by": "the ideal lattice", "start_angstrom": {"symbols": ["Ru", "Ru", "Ru", "Ru", "Ru", "Ru", "Ru", "Ru", "W", "Ru", "Ru", "Ru", "Ru", "Ru", "Ru", "Ru", "Ru", "Ru", "Ru", "Ru", "Ru", "Ru", "Ru", "Ru"], "cell": [[5.42, 0.0, 0.0], [2.71, 4.693858, 0.0], [-1.355, 0.78231, 12.816]], "positions": [[0.0, 0.0, 0.0], [6.775, 3.911548, 2.136], [1.355, 2.346929, 0.0], [5.42, 1.564619, 2.136], [2.71, 0.0, 0.0], [4.065, 3.911548, 2.136], [4.065, 2.346929, 0.0], [2.71, 1.564619, 2.136], [2.71, 4.693858, 4.272], [1.355, 3.911548, 6.408], [1.355, 2.346929, 4.272], [-0.0, 1.564619, 6.408], [5.42, 4.693858, 4.272], [4.065, 3.911548, 6.408], [4.065, 2.346929, 4.272], [2.71, 1.564619, 6.408], [2.71, 4.693858, 8.544], [1.355, 3.911548, 10.68], [1.355, 2.346929, 8.544], [-0.0, 1.564619, 10.68], [5.42, 4.693858, 8.544], [4.065, 3.911548, 10.68], [4.065, 2.346929, 8.544], [2.71, 1.564619, 10.68]]}, "relaxed_by_dft_angstrom": {"symbols": ["Ru", "Ru", "Ru", "Ru", "Ru", "Ru", "Ru", "Ru", "W", "Ru", "Ru", "Ru", "Ru", "Ru", "Ru", "Ru", "Ru", "Ru", "Ru", "Ru", "Ru", "Ru", "Ru", "Ru"], "cell": [[5.42, 0.0, 0.0], [2.71, 4.693858, 0.0], [-1.355, 0.78231, 12.816]], "positions": [[0.002365, -0.001366, 0.062175], [6.76405, 3.905417, 2.149483], [1.364111, 2.341669, 0.021784], [5.419834, 1.577167, 2.149483], [2.70696, 0.007422, 0.024216], [4.076795, 3.904738, 2.148001], [4.057052, 2.34585, 0.024216], [2.710435, 1.564368, 2.157966], [2.710114, 4.693792, 4.252646], [1.348203, 3.908299, 6.427546], [1.371045, 2.337665, 4.273471], [-0.000585, 1.57213, 6.427546], [5.419844, 4.712357, 4.273606], [4.071374, 3.907868, 6.424255], [4.048901, 2.337814, 4.273606], [2.710334, 1.564427, 6.419137], [2.709919, 4.693905, 8.514283], [1.351907, 3.911816, 10.637535], [1.362238, 2.34275, 8.531815], [-0.001779, 1.567164, 10.637535], [5.419946, 4.703046, 8.528638], [4.068215, 3.909692, 10.637227], [4.057016, 2.342381, 8.528638], [2.711705, 1.563635, 10.635193]]}}], "run_times": ["r²SCAN lattice constants in the DFT code (2 atoms): 54 s on 16 vCPUs (Intel Xeon).", "r²SCAN equation of state in the DFT code (2 atoms): 19 s on 16 vCPUs (AMD EPYC).", "vibrations with the learned potential PET-OMat (96 atoms): 56 s on 16 vCPUs (AMD EPYC).", "search for sites, and vibrations, with the learned potential PET-OMat (96 atoms): 115 s on 16 vCPUs (AMD EPYC).", "r²SCAN relaxation, 4 runs (24 to 96 atoms): 39 to 194 s each on 16 vCPUs (AMD EPYC, Intel Xeon).", "r²SCAN relaxation, 4 runs (24 atoms): 171 to 540 s each on 60 vCPUs (AMD EPYC).", "search for states of lower symmetry with the learned potential PET-OMat (24 atoms): 16 s on 16 vCPUs (AMD EPYC)."]}